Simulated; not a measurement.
{"formula": "K2U2MoO10", "space_group": "P2_1/c", "property": "orbital make-up of the electronic states", "method": {"name": "r²SCAN, with Löwdin's projections of the states", "program": "our DFT code", "known_error": "In our tests on 61 crystals, our DFT code and VASP agreed within 0.05 eV on a centre and 1 point on a share nine times in ten, but another choice of orbitals often changes a share by 10 to 60% of itself, and typically moves a centre by 0.1 eV, or by 0.3 for an early metal's d and 0.7 for a metal's p."}, "notes": ["Our DFT code projects the states on free atoms' orbitals, made orthogonal by Löwdin's method, and our own script averages over energy, so counts and shares are approximate.", "A shell's centre is the mean energy of the middle 80% of its filled states, over all its element's atoms, and its marks are the means around their 10% and 90% points. Its count includes its share of the bonds, so a formally empty shell has one too.", "What a shell has below the lowest energy that is counted, as in the 2s bands of N, O and F, is left out, so its count can be short.", "Energies are from the valence-band top, and states are counted down to −12 eV, or −17 for K 3p. A shell may have gaps between its marks, so its centre is a mean and needn't be a level. Weight in a distant band can pull a mark far out, and the centre too.", "In reality the 5f states of U are much changed by spin–orbit coupling and by correlation, which are left out, so their figures are only a rough guide.", "The shares of the highest filled and the lowest empty state are means over any states that are degenerate with them. Those within 0.3 eV can differ, since a flatter band nearby can outweigh that state.", "The rest of the states lies in shells that aren't named, such as most elements' outer s, or in no orbital, as between the atoms. Most metals' empty p shells aren't projected on, so their neighbours' counts and shares take in part of that weight.", "The d shell of U is wide enough to take in part of the neighbours' states, so its weight in the filled states can be too high.", "The remaining notes are on the crystal's structure and ground state.", "Where empty 5f levels set the gap, that in r²SCAN can be far narrower than a hybrid functional's, and we haven't tested it against measurement.", "With spin–orbit coupling a gap in r²SCAN is usually too narrow, so it needn't be nearer the real one than the gap without."], "caution": "The crystal's structure or ground state is in some doubt; see the notes after the results.", "values": {"filled_shells": {"K 3p": {"electrons_per_atom": 6.0, "centre_eV": -11.81, "lower_mark_eV": -12.1, "upper_mark_eV": -11.6}, "U 6d": {"electrons_per_atom": 1.7, "centre_eV": -3.48, "lower_mark_eV": -4.7, "upper_mark_eV": -2.4}, "U 5f": {"electrons_per_atom": 2.6, "centre_eV": -2.01, "lower_mark_eV": -3.3, "upper_mark_eV": -0.6}, "Mo 4d": {"electrons_per_atom": 3.4, "centre_eV": -4.66, "lower_mark_eV": -5.2, "upper_mark_eV": -3.5}, "O 2p": {"electrons_per_atom": 4.6, "centre_eV": -2.62, "lower_mark_eV": -4.6, "upper_mark_eV": -1.1}}, "shares_within_0.3_eV_of_the_valence_band_top_percent": {"O 2p": 71, "U 5f": 20, "the rest": 9}, "shares_within_0.3_eV_of_the_conduction_band_bottom_percent": {"U 5f": 95, "O 2p": 2, "Mo 4d": 2, "U 6d": 1, "the rest": 1}, "shares_of_the_highest_filled_state_percent": {"O 2p": 69, "U 5f": 22, "the rest": 10}, "shares_of_the_lowest_empty_state_percent": {"U 5f": 91, "Mo 4d": 5, "O 2p": 3, "the rest": 1}}, "structure": {"cell": {"a": 8.111, "b": 16.088, "c": 8.324, "beta": 104.9}, "sites": [["K", "4e", 0.0685, 0.0496, 0.2745], ["K", "4e", 0.3173, 0.2389, 0.0735], ["U", "4e", 0.374, 0.5774, 0.5842], ["U", "4e", 0.3917, 0.5741, 0.1069], ["Mo", "4e", 0.139, 0.7393, 0.7906], ["O", "4e", 0.0706, 0.225, 0.2563], ["O", "4e", 0.1675, 0.6773, 0.6238], ["O", "4e", 0.1803, 0.6712, 0.9636], ["O", "4e", 0.186, 0.5131, 0.5077], ["O", "4e", 0.21, -0.005, 0.5906], ["O", "4e", 0.2809, 0.6731, 0.3231], ["O", "4e", 0.4051, 0.5354, 0.8541], ["O", "4e", 0.4346, 0.1488, 0.377], ["O", "4e", 0.4508, 0.1501, 0.8416], ["O", "4e", 0.4788, 0.5428, 0.3696]], "relaxed_in": "r²SCAN", "starting_structure": "a measured one from the Crystallography Open Database"}, "ground_state": {"method": "r²SCAN", "program": "our DFT code", "energy_above_hull_meV_per_atom": 0, "magnetic_order": "none"}, "notes_on_the_results": {"notes": ["The highest energy at which K 3p holds most of the states is −11.36 eV, and the next band begins 5.80 eV above that.", "The remaining notes are on the crystal's structure and ground state.", "The ground state's band edges weren't searched for again with spin–orbit coupling, so its gap with that may be too wide."]}, "run_times": {"this_property": ["Our DFT code, r²SCAN single point with density of states (60 atoms, 36 k-points, 196-point k-mesh for the density of states): 6.3 min on 16 vCPUs (AMD EPYC)."]}}